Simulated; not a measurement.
{"material": "amorphous SiO₂/largely crystalline HfO₂ with an oxide layer of Ge", "family": "dipole layers between amorphous silica and largely crystalline hafnia", "design": {"dopant": "Ge", "codopant": null, "share": 50}, "added_cations_1e14_per_cm2": {"Ge": 7.26}, "method": "Learned potentials made this structure. NEP89 quenched the two films, and PET-MAD relaxed them, and then, with every mass set to 25 u, melted the middle of the stack at 5000 K, held it at 3200 K for 4.5 ps, cooled it to 1400 K in 9 ps and then to 100 K, and relaxed it. r²SCAN at 500 eV (PAW, Γ point, dipole correction) then relaxed it for up to 12 steps, towards 0.12 eV/Å. Atoms tagged 0 stayed where the potentials put them, and those tagged 2 moved as one body. The undoped stacks' and crystalline oxides' values were calculated beforehand in the DFT code, with the same PAW files. A threshold shift is the vacuum step of a blank, which is the same stack with a layer of HfO₂, less this stack's.", "check_against_measurements": "This method missed its check: for six elements, differences between mean shifts were 0.32 V off, where 0.25 was allowed and predicting no change gives 0.44. That supports a large change's direction, and not its size. The other quantities are unchecked. No measured shift was compared for Ge.", "limits": "There is no silicon channel, gate metal or fixed charge, and the layer was put at the interface by hand. The potentials have no explicit long-range electrostatics. PET-MAD's energies favour large dipoles more than r²SCAN's do, so it probably exaggerates differences between layers. The slab's free faces can set its gap. The melt's height is fixed by an assumed volume for each oxide, which the added thickness mostly repeats.", "note": "This is one small glass. Its step scatters from glass to glass by 0.6 to 1.2 V, depending on the layer, so only the mean of many is a prediction. A state's shares are as the DFT code divides it among the atoms, and another division would give other shares.", "zero_of_the_shifts": "The blank only adds HfO₂ to HfO₂, which should shift nothing, yet its vacuum step lies 0.26 ± 0.05 V from that of the stack with no layer, for an unknown cause. So the zero of these shifts is unsure by about that much, and those from the blank were mostly more negative than the measured ones.", "threshold_shift_of_all_cells_V": {"mean": 0.011, "standard_error": 0.078, "cells": 122, "mean_from_the_stack_with_no_layer": 0.277}, "r2SCAN": {"vacuum_step_hafnia_less_silica_eV": -1.85, "slab_gap_eV": 3.632, "highest_filled_state_shares": {"O": 0.94, "Si": 0.0, "Hf": 0.05, "Ge": 0.01}, "lowest_empty_state_shares": {"O": 0.53, "Si": 0.01, "Hf": 0.18, "Ge": 0.28}, "threshold_shift_V": 0.232, "largest_force_left_eV_per_angstrom": 0.074, "dopants": {"Ge": {"effective_coordination_number": 4.04, "oxygen_bond_angstrom": 1.761, "share_of_its_oxygens_on_Si": 0.3, "share_of_its_oxygens_on_Hf": 0.59}}, "Si_O_Si_bridges": 44, "oxygens_on_one_Si": 8, "O_O_bonds": 0}, "structure_from_the_learned_potentials": {"cell_angstrom": [10.5, 10.5, 29.0], "elements": "O O O O Si O Si O O O O O Si O O Si Si Si O Si Si O O O Si O Si O O Si O O O Si O O O O O Si Si O O Si O O O O O Si Si O O O O O O Si Si O Si O O O Si Si O O Si O O Si O O Hf Hf O O O O O O O O O Hf Hf O Hf O Hf Hf Hf Hf O O Hf O Hf O O O O O O O O Hf Hf O Hf Hf Hf O O O Hf O O O O O O Hf O Hf O O O O O O Hf Hf O O O Hf O O O O Hf Hf O O Ge Ge O O O O O O Ge Ge Ge O Ge Ge O O O O O Ge O O", "tags": "101100001101111010111001000011101101111100010001011101000000111001010010112112121122211212111222212212111212222211222221211211111212212111122212111111111111111111111111", "positions_angstrom": [[3.665, 8.281, 10.447], [8.443, 6.073, 7.783], [5.864, 3.934, 11.551], [3.744, 8.584, 13.176], [9.724, 2.888, 8.265], [2.887, 0.908, 7.969], [4.263, 3.494, 6.937], [10.034, 6.24, 5.774], [0.752, 8.814, 10.124], [2.417, 10.329, 11.856], [4.219, 4.968, 6.27], [9.808, 6.594, 10.199], [3.772, 1.731, 9.106], [4.444, 5.725, 10.321], [0.677, 5.015, 12.805], [7.697, 0.242, 5.794], [2.67, 1.419, 12.038], [8.454, 5.959, 6.15], [7.195, 1.223, 11.114], [1.805, 3.877, 12.871], [4.607, 4.957, 11.717], [3.634, 6.554, 8.132], [2.22, 6.694, 5.968], [1.395, 2.424, 12.26], [1.938, 1.7, 6.883], [7.77, 4.581, 5.56], [6.352, 8.117, 6.054], [4.83, 7.526, 5.91], [7.675, 5.147, 10.05], [6.014, 0.328, 10.493], [8.506, 3.36, 11.725], [3.028, 2.708, 6.181], [8.924, 8.843, 8.909], [8.997, 5.582, 9.226], [8.655, 2.882, 7.077], [9.293, 1.95, 9.617], [5.026, 6.083, 12.792], [3.199, 4.294, 12.14], [3.201, 1.889, 10.588], [8.686, 1.868, 11.161], [7.491, 9.409, 8.438], [9.236, 10.458, 5.351], [0.541, 7.594, 7.868], [0.681, 7.274, 10.709], [6.641, 9.567, 5.322], [3.904, 3.24, 8.529], [10.012, 4.357, 8.899], [6.715, 9.568, 9.814], [6.643, 8.289, 7.637], [3.431, 6.809, 9.725], [7.402, 4.506, 11.517], [0.754, 7.506, 12.295], [7.672, 0.173, 7.429], [2.987, 2.131, 16.305], [0.144, 10.117, 7.636], [0.609, 8.67, 5.467], [5.844, 3.1, 6.766], [0.024, 8.908, 8.716], [0.727, 7.261, 6.268], [7.322, 1.73, 5.242], [0.827, 6.471, 13.534], [7.414, 0.349, 17.762], [1.917, 6.404, 10.149], [1.306, 0.767, 5.711], [0.179, 10.134, 6.005], [3.689, 9.29, 11.747], [0.671, 2.4, 7.684], [7.632, 5.534, 12.728], [3.73, 6.478, 6.534], [7.495, 7.1, 5.508], [5.23, 1.063, 9.277], [7.357, 3.101, 6.149], [7.366, 5.33, 19.905], [2.208, 1.769, 19.858], [7.378, 7.09, 23.33], [0.993, 3.456, 19.601], [7.733, 3.368, 17.748], [8.525, 1.84, 23.757], [2.714, 3.971, 18.614], [8.852, 3.591, 21.944], [7.52, 1.79, 19.884], [2.219, 9.018, 19.504], [3.275, 5.336, 23.755], [0.878, 3.587, 21.752], [0.838, 8.839, 23.71], [0.951, 0.078, 19.587], [8.82, 1.781, 18.354], [8.527, 8.838, 23.758], [6.524, 3.6, 19.664], [6.126, 3.592, 21.745], [6.587, 7.608, 16.33], [3.708, 1.868, 18.483], [1.08, 7.193, 19.595], [7.378, 3.59, 23.331], [3.281, 8.843, 23.754], [6.085, 8.841, 23.699], [4.717, 8.842, 22.224], [5.881, 1.912, 15.891], [9.969, 8.84, 22.235], [3.28, 1.84, 23.754], [0.044, 7.417, 17.999], [3.597, 3.59, 21.937], [9.957, 0.026, 18.164], [3.096, 8.609, 16.124], [10.247, 8.824, 20.118], [3.601, 7.09, 21.944], [8.304, 0.995, 15.154], [4.717, 1.842, 22.224], [7.38, 0.088, 23.331], [0.836, 1.841, 23.712], [9.968, 1.841, 22.236], [2.13, 3.588, 23.334], [6.197, 0.011, 19.635], [10.072, 6.717, 14.528], [8.85, 7.093, 21.939], [6.08, 5.341, 23.702], [2.13, 7.09, 23.335], [6.127, 7.088, 21.743], [0.879, 7.093, 21.751], [4.983, 5.445, 17.19], [3.6, 0.093, 21.938], [2.85, 6.77, 18.577], [4.84, 5.383, 19.982], [2.135, 0.089, 23.336], [9.809, 9.401, 13.793], [3.621, 8.837, 18.017], [5.333, 7.837, 17.929], [10.133, 1.929, 20.039], [4.944, 1.775, 20.139], [0.833, 5.344, 23.703], [7.006, 5.55, 15.448], [8.523, 5.343, 23.754], [4.714, 5.339, 22.226], [6.122, 3.915, 16.398], [6.084, 1.843, 23.698], [5.184, 3.217, 18.148], [0.295, 5.295, 19.962], [6.439, 7.132, 19.612], [4.985, 8.857, 20.142], [8.853, 0.09, 21.945], [0.879, 0.089, 21.755], [6.128, 0.089, 21.745], [9.046, 8.636, 18.254], [9.964, 5.343, 22.23], [8.577, 8.589, 16.212], [0.551, 1.132, 15.01], [3.581, 2.777, 14.711], [6.425, 6.195, 13.847], [9.505, 1.107, 12.372], [2.088, 3.666, 14.45], [7.346, 7.76, 14.127], [7.687, 7.087, 17.984], [4.665, 0.111, 18.193], [2.217, 6.598, 14.342], [9.614, 0.611, 14.055], [3.509, 7.739, 14.666], [3.86, 5.324, 18.493], [4.847, 3.918, 14.818], [1.271, 1.533, 16.547], [9.022, 8.087, 14.589], [5.065, 7.037, 15.035], [6.04, 9.497, 15.801], [0.305, 2.616, 17.623], [3.645, 1.636, 13.36], [4.998, 10.256, 11.601], [6.821, 0.49, 16.048], [7.546, 8.929, 19.715], [2.017, 0.402, 17.721]]}, "structure_after_r2SCAN": {"cell_angstrom": [10.5, 10.5, 29.0], "elements": "O O O O Si O Si O O O O O Si O O Si Si Si O Si Si O O O Si O Si O O Si O O O Si O O O O O Si Si O O Si O O O O O Si Si O O O O O O Si Si O Si O O O Si Si O O Si O O Si O O Hf Hf O O O O O O O O O Hf Hf O Hf O Hf Hf Hf Hf O O Hf O Hf O O O O O O O O Hf Hf O Hf Hf Hf O O O Hf O O O O O O Hf O Hf O O O O O O Hf Hf O O O Hf O O O O Hf Hf O O Ge Ge O O O O O O Ge Ge Ge O Ge Ge O O O O O Ge O O", "tags": "101100001101111010111001000011101101111100010001011101000000111001010010112112121122211212111222212212111212222211222221211211111212212111122212111111111111111111111111", "positions_angstrom": [[3.659, 8.239, 10.421], [8.443, 6.073, 7.783], [5.833, 3.866, 11.503], [3.697, 8.548, 13.136], [9.724, 2.888, 8.265], [2.887, 0.908, 7.969], [4.263, 3.494, 6.937], [10.034, 6.24, 5.774], [0.742, 8.787, 10.125], [2.379, 10.273, 11.778], [4.219, 4.968, 6.27], [9.767, 6.576, 10.207], [3.774, 1.725, 9.089], [4.409, 5.666, 10.286], [0.637, 4.952, 12.752], [7.697, 0.242, 5.794], [2.618, 1.358, 11.976], [8.454, 5.959, 6.15], [7.167, 1.208, 11.092], [1.762, 3.815, 12.811], [4.572, 4.883, 11.668], [3.634, 6.554, 8.132], [2.22, 6.694, 5.968], [1.346, 2.368, 12.191], [1.938, 1.7, 6.883], [7.77, 4.581, 5.56], [6.352, 8.117, 6.054], [4.83, 7.526, 5.91], [7.646, 5.077, 9.995], [5.993, 0.301, 10.478], [8.486, 3.311, 11.699], [3.028, 2.708, 6.181], [8.924, 8.846, 8.912], [8.978, 5.563, 9.218], [8.655, 2.882, 7.077], [9.286, 1.93, 9.588], [4.99, 6.021, 12.728], [3.166, 4.229, 12.1], [3.184, 1.864, 10.56], [8.666, 1.828, 11.118], [7.491, 9.409, 8.438], [9.236, 10.458, 5.351], [0.541, 7.594, 7.868], [0.656, 7.245, 10.692], [6.641, 9.567, 5.322], [3.904, 3.24, 8.529], [10.012, 4.357, 8.899], [6.712, 9.547, 9.814], [6.643, 8.289, 7.637], [3.409, 6.772, 9.713], [7.372, 4.438, 11.457], [0.735, 7.458, 12.278], [7.672, 0.173, 7.429], [2.953, 2.031, 16.207], [0.144, 10.117, 7.636], [0.609, 8.67, 5.467], [5.844, 3.1, 6.766], [0.024, 8.908, 8.716], [0.727, 7.261, 6.268], [7.322, 1.73, 5.242], [0.796, 6.398, 13.491], [7.351, 0.235, 17.635], [1.894, 6.374, 10.138], [1.306, 0.767, 5.711], [0.179, 10.134, 6.005], [3.664, 9.253, 11.709], [0.671, 2.4, 7.684], [7.605, 5.483, 12.649], [3.73, 6.478, 6.534], [7.495, 7.1, 5.508], [5.222, 1.043, 9.26], [7.357, 3.101, 6.149], [7.304, 5.216, 19.772], [2.138, 1.665, 19.735], [7.308, 6.977, 23.188], [0.928, 3.348, 19.458], [7.684, 3.265, 17.626], [8.455, 1.728, 23.616], [2.661, 3.86, 18.505], [8.782, 3.479, 21.803], [7.469, 1.67, 19.747], [2.144, 8.908, 19.39], [3.205, 5.224, 23.613], [0.808, 3.475, 21.61], [0.769, 8.727, 23.568], [0.885, -0.029, 19.453], [8.76, 1.668, 18.204], [8.457, 8.726, 23.616], [6.465, 3.482, 19.526], [6.056, 3.48, 21.603], [6.532, 7.519, 16.222], [3.649, 1.767, 18.364], [1.012, 7.079, 19.451], [7.308, 3.478, 23.189], [3.211, 8.731, 23.612], [6.015, 8.729, 23.557], [4.647, 8.73, 22.083], [5.848, 1.817, 15.754], [9.899, 8.728, 22.094], [3.21, 1.728, 23.612], [-0.012, 7.317, 17.856], [3.527, 3.478, 21.795], [9.901, -0.082, 18.026], [3.032, 8.539, 16.051], [10.175, 8.711, 19.98], [3.531, 6.978, 21.803], [8.312, 0.912, 15.115], [4.647, 1.73, 22.082], [7.311, -0.024, 23.189], [0.766, 1.729, 23.571], [9.898, 1.729, 22.095], [2.06, 3.476, 23.193], [6.146, -0.093, 19.5], [10.033, 6.641, 14.476], [8.78, 6.981, 21.798], [6.01, 5.228, 23.56], [2.06, 6.978, 23.193], [6.057, 6.976, 21.601], [0.81, 6.98, 21.609], [4.934, 5.328, 17.067], [3.53, -0.02, 21.796], [2.794, 6.656, 18.476], [4.778, 5.263, 19.851], [2.065, -0.023, 23.194], [9.756, 9.317, 13.682], [3.574, 8.742, 17.94], [5.271, 7.714, 17.806], [10.063, 1.826, 19.892], [4.889, 1.678, 20.004], [0.763, 5.232, 23.561], [6.964, 5.47, 15.342], [8.453, 5.23, 23.612], [4.644, 5.227, 22.085], [6.087, 3.82, 16.269], [6.014, 1.73, 23.556], [5.129, 3.103, 18.003], [0.232, 5.186, 19.832], [6.382, 7.016, 19.478], [4.906, 8.752, 19.999], [8.783, -0.022, 21.803], [0.809, -0.023, 21.613], [6.058, -0.023, 21.603], [8.988, 8.532, 18.13], [9.894, 5.231, 22.088], [8.53, 8.518, 16.1], [0.547, 1.008, 14.889], [3.538, 2.695, 14.624], [6.398, 6.136, 13.75], [9.489, 1.04, 12.301], [2.044, 3.59, 14.388], [7.306, 7.695, 14.01], [7.642, 6.981, 17.862], [4.613, 0.011, 18.074], [2.19, 6.508, 14.289], [9.582, 0.521, 13.969], [3.462, 7.672, 14.604], [3.801, 5.213, 18.361], [4.807, 3.83, 14.702], [1.239, 1.43, 16.427], [8.977, 8.007, 14.484], [5.014, 6.968, 14.958], [5.99, 9.406, 15.672], [0.259, 2.507, 17.482], [3.584, 1.539, 13.302], [4.971, 10.223, 11.578], [6.773, 0.393, 15.916], [7.476, 8.819, 19.595], [1.96, 0.295, 17.605]]}, "run_times": ["melt and quench of 2 cells with the learned potential PET-MAD, 64 runs (168 atoms): 2,081 to 5,471 s each on 4 vCPUs (AMD EPYC, Intel Xeon).", "r²SCAN relaxation, 127 runs (168 atoms): 105 to 749 s each on 16 vCPUs (AMD EPYC, Intel Xeon).", "HSE06 single point, 4 runs (168 atoms): 431 to 1,491 s each on 16 vCPUs (AMD EPYC, Intel Xeon)."]}